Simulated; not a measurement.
{"series": "Core levels after adsorption of PH3 on amorphous HfO₂", "what_changes": "how the surface is ended", "about": "These values are gathered from the members' own records, and the series may have further members that aren't given here. A pair of members is compared in the methods that have both. The methods disagree on it if two put it in opposite orders, each by more than any stated margin, and it's otherwise too close to tell if one is within that margin. Signs are counted likewise. A percentage is null where the mean size is within the margin. Agreement between methods doesn't show that they're right.", "quantities": [{"quantity": "P 2p3/2 binding energy from the clean face's vacuum level, in eV", "methods_and_checks": ["Plane-wave PAW DFT in VASP 6.6.1, as the difference of total energies with and without a core hole, corrected on a surface for the hole's periodic images. Each functional takes the same structure, which r²SCAN+rVV10 in our DFT code relaxed, mostly from a learned potential's proposal. Each element's binding energies are tied to one measured line, so the functionals' agreement on their size shows little, and it's their changes between members that test them. The runs have a frozen core, and on our test molecules r²SCAN's 2p shifts of Al, Si, P and S were on average 6 to 7% larger than all-electron PySCF's, by up to 0.6 eV, and some metals' were off by as large a share or more. A small shift whose initial- and final-state parts nearly cancel can be off by a larger one. A member with unlike atoms of an element gives the sort that its note names. Unless the quantity names an element, that atom can be of another element from one member to the next, as the one that binds comes first. Outside metals each face has its own zero, its vacuum level, so a change of binding energy between faces includes that of their potentials, and spectra wouldn't show it as it stands. Members can differ in their site and coverage, and their own records have the known errors."], "members": [{"member": "amorphous HfO₂ with 6.7 F per nm²", "note": "2p3/2 of P in PH3, bonded to 3 H, and to Hf of the surface; its sort is unchecked against measurements", "r²SCAN": 137.28, "HSE06": 137.34, "PBEsol": 137.2}, {"member": "amorphous HfO₂ with 6.7 OH per nm²", "note": "2p3/2 of P in PH3, bonded to 3 H, and to Hf of the surface; its sort is unchecked against measurements", "r²SCAN": 136.0, "HSE06": 136.07, "PBEsol": 135.87}], "agreement": {"margin": 0.1, "all methods": {"on_each_member's_sign": {"agree": 2, "disagree": 0}, "on_each_pair's_order": {"agree": 1, "disagree": 0}}, "HSE06 against r²SCAN": {"on_each_member's_sign": {"agree": 2, "disagree": 0}, "on_each_pair's_order": {"agree": 1, "disagree": 0}, "mean_difference": 0.065, "mean_absolute_difference_as_percent_of_the_mean_size": 0.0, "mean_absolute_difference_in_changes_between_members_as_percent_of_their_mean_size": 0.8}, "PBEsol against r²SCAN": {"on_each_member's_sign": {"agree": 2, "disagree": 0}, "on_each_pair's_order": {"agree": 1, "disagree": 0}, "mean_difference": -0.105, "mean_absolute_difference_as_percent_of_the_mean_size": 0.1, "mean_absolute_difference_in_changes_between_members_as_percent_of_their_mean_size": 3.9}}}, {"quantity": "shift from free PH3's P bonded to 3 H, in eV", "methods_and_checks": ["Plane-wave PAW DFT in VASP 6.6.1, as the difference of total energies with and without a core hole, corrected on a surface for the hole's periodic images. Each functional takes the same structure, which r²SCAN+rVV10 in our DFT code relaxed, mostly from a learned potential's proposal. Each element's binding energies are tied to one measured line, so the functionals' agreement on their size shows little, and it's their changes between members that test them. The runs have a frozen core, and on our test molecules r²SCAN's 2p shifts of Al, Si, P and S were on average 6 to 7% larger than all-electron PySCF's, by up to 0.6 eV, and some metals' were off by as large a share or more. A small shift whose initial- and final-state parts nearly cancel can be off by a larger one. A member with unlike atoms of an element gives the sort that its note names. Unless the quantity names an element, that atom can be of another element from one member to the next, as the one that binds comes first. Outside metals each face has its own zero, its vacuum level, so a change of binding energy between faces includes that of their potentials, and spectra wouldn't show it as it stands. Members can differ in their site and coverage, and their own records have the known errors."], "members": [{"member": "amorphous HfO₂ with 6.7 F per nm²", "note": "2p3/2 of P in PH3, bonded to 3 H, and to Hf of the surface; counted from free PH3's P bonded to 3 H; its sort is unchecked against measurements", "r²SCAN": 0.24, "HSE06": 0.3, "PBEsol": 0.16}, {"member": "amorphous HfO₂ with 6.7 OH per nm²", "note": "2p3/2 of P in PH3, bonded to 3 H, and to Hf of the surface; counted from free PH3's P bonded to 3 H; its sort is unchecked against measurements", "r²SCAN": -1.04, "HSE06": -0.97, "PBEsol": -1.17}], "agreement": {"margin": 0.1, "all methods": {"on_each_member's_sign": {"agree": 2, "disagree": 0}, "on_each_pair's_order": {"agree": 1, "disagree": 0}}, "HSE06 against r²SCAN": {"on_each_member's_sign": {"agree": 2, "disagree": 0}, "on_each_pair's_order": {"agree": 1, "disagree": 0}, "mean_difference": 0.065, "mean_absolute_difference_as_percent_of_the_mean_size": 10.2, "mean_absolute_difference_in_changes_between_members_as_percent_of_their_mean_size": 0.8}, "PBEsol against r²SCAN": {"on_each_member's_sign": {"agree": 2, "disagree": 0}, "on_each_pair's_order": {"agree": 1, "disagree": 0}, "mean_difference": -0.105, "mean_absolute_difference_as_percent_of_the_mean_size": 16.4, "mean_absolute_difference_in_changes_between_members_as_percent_of_their_mean_size": 3.9}}}, {"quantity": "shift from the substrate's own line, of a surface atom that the species has changed, in eV", "methods_and_checks": ["Plane-wave PAW DFT in VASP 6.6.1, as the difference of total energies with and without a core hole, corrected on a surface for the hole's periodic images. Each functional takes the same structure, which r²SCAN+rVV10 in our DFT code relaxed, mostly from a learned potential's proposal. Each element's binding energies are tied to one measured line, so the functionals' agreement on their size shows little, and it's their changes between members that test them. The runs have a frozen core, and on our test molecules r²SCAN's 2p shifts of Al, Si, P and S were on average 6 to 7% larger than all-electron PySCF's, by up to 0.6 eV, and some metals' were off by as large a share or more. A small shift whose initial- and final-state parts nearly cancel can be off by a larger one. A member with unlike atoms of an element gives the sort that its note names. Unless the quantity names an element, that atom can be of another element from one member to the next, as the one that binds comes first. Outside metals each face has its own zero, its vacuum level, so a change of binding energy between faces includes that of their potentials, and spectra wouldn't show it as it stands. Members can differ in their site and coverage, and their own records have the known errors."], "members": [{"member": "amorphous HfO₂ with 6.7 F per nm²", "note": "4f7/2 of surface Hf bonded to 3 O and 3 F, and to P of the species; its sort is unchecked against measurements", "r²SCAN": 0.59, "HSE06": 0.61, "PBEsol": 0.56}, {"member": "amorphous HfO₂ with 6.7 OH per nm²", "note": "4f7/2 of surface Hf bonded to 6 O, and to P of the species; its sort is unchecked against measurements", "r²SCAN": 0.23, "HSE06": 0.24, "PBEsol": 0.21}], "agreement": {"margin": 0.1, "all methods": {"on_each_member's_sign": {"agree": 2, "disagree": 0}, "on_each_pair's_order": {"agree": 1, "disagree": 0}}, "HSE06 against r²SCAN": {"on_each_member's_sign": {"agree": 2, "disagree": 0}, "on_each_pair's_order": {"agree": 1, "disagree": 0}, "mean_difference": 0.015, "mean_absolute_difference_as_percent_of_the_mean_size": 3.7, "mean_absolute_difference_in_changes_between_members_as_percent_of_their_mean_size": 2.8}, "PBEsol against r²SCAN": {"on_each_member's_sign": {"agree": 2, "disagree": 0}, "on_each_pair's_order": {"agree": 1, "disagree": 0}, "mean_difference": -0.025, "mean_absolute_difference_as_percent_of_the_mean_size": 6.1, "mean_absolute_difference_in_changes_between_members_as_percent_of_their_mean_size": 2.8}}}]}